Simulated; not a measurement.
{"formula": "Sc4Zr2C3S3", "space_group": "C2/c", "property": "Bader charges", "method": {"name": "r²SCAN, with Bader's analysis of the density", "program": "our DFT code", "known_error": "In our tests on over 100 crystals, our DFT code's and VASP's mean charges of an element differed by 0.01 e in the median, and by about 0.3 e at most, in perchlorates, where our DFT code's match a calculation with all the electrons."}, "notes": ["A Bader charge is not an oxidation state: in a salt it's usually smaller, and in an alloy it also counts how the atoms share the space.", "Our own script averages the atoms' charges, and gives any maximum of the density on a bond between two like atoms of a non-metal or metalloid to those atoms.", "Electrons between the atoms, as in an electride, count as an atom's unless the density has a maximum there."], "values": {"mean_charges_e": {"Sc": 1.73, "Zr": 1.93, "C": -2.19, "S": -1.41}, "mean_basin_volumes_Å3": {"Sc": 9.9, "Zr": 12.5, "C": 17.2, "S": 22.8}}, "structure": {"cell": {"a": 10.31, "b": 5.955, "c": 12.499, "beta": 106.03}, "sites": [["Sc", "8f", 0.118, 0.08, 0.1036], ["Sc", "8f", 0.214, 0.0858, 0.3964], ["Zr", "8f", 0.052, 0.415, 0.9002], ["C", "4c", 0.25, 0.25, 0], ["C", "8f", 0.0807, 0.2576, 0.5], ["S", "4e", 0, 0.9194, 0.25], ["S", "8f", 0.1679, 0.4158, 0.25]], "relaxed_in": "r²SCAN", "starting_structure": "a calculated one from the Open Quantum Materials Database"}, "ground_state": {"method": "r²SCAN", "program": "our DFT code", "energy_above_hull_meV_per_atom": 26, "magnetic_order": "none"}, "run_times": {"this_property": ["Our DFT code, r²SCAN single point with Bader charges (24 atoms, 240 k-points): 39 s on 16 vCPUs (Intel Xeon)."]}}